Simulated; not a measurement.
{"conductor": "TaP (TaAs type)", "space_group": "I4_1md (109)", "shape": "a free-standing (112) film whose faces are the two unlike sides of one cut, with the upper ending in Ta", "atoms_in_the_bare_cut's_repeat": "Ta28P28", "nominal_thickness_nm_at_r²SCAN's_lattice": 3.04, "series": ["The (112) films of TaP (TaAs type) whose faces are the two unlike sides of one cut, with the upper ending in Ta", "Conductors' bare films of about 3 nm in thickness"], "about": "The ballistic conductance counts the channels that are open along the current, with the atoms at rest. It's the most that this perfect periodic structure could pass, with ideal contacts, and isn't a resistivity: a real line conducts far less once it's longer than a mean free path, and roughness can scatter its surface's states most.", "method": "Plane-wave PAW DFT in VASP, in r²SCAN, PBEsol, RPBE and PBEsol+SOC, at 450 eV, with the datasets P and Ta_pv, about 15 Å of vacuum and no dipole correction. The structure is r²SCAN's, and in PBEsol and RPBE it's scaled evenly to that method's own bulk volume, without being relaxed again. PBEsol+SOC adds spin–orbit coupling to PBEsol's converged potential, without further self-consistency. The self-consistent run, which gives the work function, has a Gaussian smearing of 0.06 eV, and k-points that span 60 Å or more. In its fixed potential we took the bands and their slopes at 130 k-points in r²SCAN. Our own script then continued each level linearly across its cell of that mesh, found the chemical potential at 300 K, and averaged the number of open channels over the electrons' energies. The bulk's values are calculated likewise, along the same direction, with our tests' finer mesh and shorter step, which may still leave them a few per cent too high. The nominal thickness is that of a layer that holds the conductor's atoms at the bulk's mean volume for an atom. The excess energy is at 0 K, over as much of the bulk crystal as its atoms make. 1 fΩ m² is 10⁻¹⁵ Ω m², and one quantum is 77.5 µS.", "structure_found_by": "It's a flat cut through the crystal. It keeps r²SCAN's bulk lattice along its plane, in the shortest repeat. PBEsol relaxed all its atoms, both as cut and from a shaken start with no symmetry. The shaken one ended no lower, to within 14 meV, so r²SCAN then relaxed the other. Longer repeats and other packings weren't searched, so it needn't be the lowest form, and a real film might reconstruct or break up. r²SCAN's relaxation has 0.1 eV of smearing, and k-points that span 40 Å or more. With those it also tried a start with parallel moments and one with mixed signs. The cell is 0.049 eV lower with moments, so it was relaxed again with them, and the other methods start from those. Each method's final run also started from larger moments, whose state is taken, with no further relaxation, if it's over 3 meV lower. Another magnetic order may be lower still.", "tests": "Our sums gave free electrons' exact conductance within 1% in one, two and three dimensions, but they can miscount at a node or a small gap, usually upwards, unless the mesh there is very fine. Several metals' bulk conductances are within about 1% of those that a second code, our DFT code, gave by another method, and CoSi's and CuAl2's within 3%. A finer mesh moved most tested bulks' by at most about 1%. In seven films, of Cu, Ru, Mo, NiAl, MoP, CoSi and NbAs, a cutoff of 600 eV, 5 Å more vacuum, denser k-points or a finer mesh for the bands moved r²SCAN's conductance by at most 1.1%, its excess energy by 0.4% and its work function by 0.03 eV (0.7%). ", "lab_check": "The conductance hasn't been checked against measurements. The work functions missed our check, on 24 clean faces of ten elements, in films of 1.5 nm or more, against Derry, Kern and Worth's recommended values (as arXiv:1902.07811 quotes them). On average r²SCAN's were 0.28 eV (5.9%) off, PBEsol's 0.20 eV (4.2%) and RPBE's 0.41 eV (8.7%), mostly too low, where our mark was 5%. Their changes between faces were 38 to 43% off, against a mark of 35%, though about 89% had the right sign.", "doubts": ["Some of these results are doubtful; see the notes after them."], "results": {"r²SCAN": {"ballistic_conductance_along": {"[1-10]": {"in_quanta_of_2e2_over_h_per_nm_of_width": 3.84, "per_area_of_the_cross_section_per_fOhm_m2": 0.0978, "the_bulk's_per_fOhm_m2": 0.0516, "over_the_bulk's": 1.9, "quanta_with_the_chemical_potential_shifted_by_eV": {"-0.2": 2.79, "-0.1": 2.71, "+0.1": 3.79, "+0.2": 4.89}, "percent_in_the_up_spin": 46, "conductivity_over_the_bulk's_if_all_states_had_one_lifetime": 0.645}, "[11-1]": {"in_quanta_of_2e2_over_h_per_nm_of_width": 4.25, "per_area_of_the_cross_section_per_fOhm_m2": 0.108, "the_bulk's_per_fOhm_m2": 0.0304, "over_the_bulk's": 3.55, "quanta_with_the_chemical_potential_shifted_by_eV": {"-0.2": 3.67, "-0.1": 3.45, "+0.1": 3.98, "+0.2": 4.97}, "percent_in_the_up_spin": 50, "conductivity_over_the_bulk's_if_all_states_had_one_lifetime": 1.89}}, "density_of_states_at_the_chemical_potential_per_eV_and_atom_of_the_conductor": 0.23, "the_bulk's_density_of_states": 0.0328, "mean_of_the_two_faces'_work_functions_eV": 4.15, "excess_energy_eV_per_atom": 0.152, "excess_energy_per_nominal_surface_J_m2": 2.35, "moments_in_the_atoms'_spheres_muB": {"least": -0.01, "most": 0.44, "sum": 0.86}}, "PBEsol": {"lengths_scaled_by": 0.994, "ballistic_conductance_along": {"[1-10]": {"in_quanta_of_2e2_over_h_per_nm_of_width": 4.44, "per_area_of_the_cross_section_per_fOhm_m2": 0.114, "the_bulk's_per_fOhm_m2": 0.0516, "over_the_bulk's": 2.2, "quanta_with_the_chemical_potential_shifted_by_eV": {"-0.2": 4.13, "-0.1": 4.69, "+0.1": 3.88, "+0.2": 5.21}, "conductivity_over_the_bulk's_if_all_states_had_one_lifetime": 0.819}, "[11-1]": {"in_quanta_of_2e2_over_h_per_nm_of_width": 3.89, "per_area_of_the_cross_section_per_fOhm_m2": 0.0997, "the_bulk's_per_fOhm_m2": 0.031, "over_the_bulk's": 3.22, "quanta_with_the_chemical_potential_shifted_by_eV": {"-0.2": 4.13, "-0.1": 4.36, "+0.1": 4.3, "+0.2": 5.42}, "conductivity_over_the_bulk's_if_all_states_had_one_lifetime": 1.64}}, "density_of_states_at_the_chemical_potential_per_eV_and_atom_of_the_conductor": 0.238, "the_bulk's_density_of_states": 0.0335, "mean_of_the_two_faces'_work_functions_eV": 4.22, "excess_energy_eV_per_atom": 0.163, "excess_energy_per_nominal_surface_J_m2": 2.55, "moments_in_the_atoms'_spheres_muB": "none"}, "RPBE": {"lengths_scaled_by": 1.0073, "ballistic_conductance_along": {"[1-10]": {"in_quanta_of_2e2_over_h_per_nm_of_width": 4.04, "per_area_of_the_cross_section_per_fOhm_m2": 0.102, "the_bulk's_per_fOhm_m2": 0.0509, "over_the_bulk's": 2.0, "quanta_with_the_chemical_potential_shifted_by_eV": {"-0.2": 3.8, "-0.1": 4.09, "+0.1": 3.93, "+0.2": 5.05}, "percent_in_the_up_spin": 41, "conductivity_over_the_bulk's_if_all_states_had_one_lifetime": 0.715}, "[11-1]": {"in_quanta_of_2e2_over_h_per_nm_of_width": 4.03, "per_area_of_the_cross_section_per_fOhm_m2": 0.102, "the_bulk's_per_fOhm_m2": 0.0306, "over_the_bulk's": 3.33, "quanta_with_the_chemical_potential_shifted_by_eV": {"-0.2": 4.07, "-0.1": 4.17, "+0.1": 4.19, "+0.2": 5.13}, "percent_in_the_up_spin": 49, "conductivity_over_the_bulk's_if_all_states_had_one_lifetime": 1.73}}, "density_of_states_at_the_chemical_potential_per_eV_and_atom_of_the_conductor": 0.25, "the_bulk's_density_of_states": 0.036, "mean_of_the_two_faces'_work_functions_eV": 3.99, "excess_energy_eV_per_atom": 0.134, "excess_energy_per_nominal_surface_J_m2": 2.05, "moments_in_the_atoms'_spheres_muB": {"least": 0.0, "most": 0.14, "sum": 0.28}}, "PBEsol+SOC": {"lengths_scaled_by": 0.994, "ballistic_conductance_along": {"[1-10]": {"in_quanta_of_2e2_over_h_per_nm_of_width": 4.19, "per_area_of_the_cross_section_per_fOhm_m2": 0.107, "the_bulk's_per_fOhm_m2": 0.0356, "over_the_bulk's": 3.02, "quanta_with_the_chemical_potential_shifted_by_eV": {"-0.2": 3.63, "-0.1": 4.27, "+0.1": 3.62, "+0.2": 4.37}, "conductivity_over_the_bulk's_if_all_states_had_one_lifetime": 1.38}, "[11-1]": {"in_quanta_of_2e2_over_h_per_nm_of_width": 3.84, "per_area_of_the_cross_section_per_fOhm_m2": 0.0983, "the_bulk's_per_fOhm_m2": 0.0227, "over_the_bulk's": 4.33, "quanta_with_the_chemical_potential_shifted_by_eV": {"-0.2": 3.46, "-0.1": 3.98, "+0.1": 3.73, "+0.2": 4.04}, "conductivity_over_the_bulk's_if_all_states_had_one_lifetime": 2.76}}, "density_of_states_at_the_chemical_potential_per_eV_and_atom_of_the_conductor": 0.256, "the_bulk's_density_of_states": 0.0335}}, "agreement_on_the_conductance_per_area": {"[1-10]": {"range_across_methods_as_percent_of_their_mean": 15, "it_is": "above the bulk's in every method"}, "[11-1]": {"range_across_methods_as_percent_of_their_mean": 10, "it_is": "above the bulk's in every method"}}, "inside_the_film": {"about": "In r²SCAN. The shares of the conductance along [1-10] weigh each state by its projections on the atoms' spheres, which favour d orbitals.", "layers": 28, "spacings_of_the_top_layers_in_the_bulk_and_here_A": [[0.362, -0.052], [1.812, 1.972], [0.362, 0.463]], "percent_of_the_conductance_by_layer_from_the_top": [["Ta2", 21.7], ["P2", 1.4], ["Ta2", 8.3], ["P2", 0.7], ["Ta2", 5.9], ["P2", 0.5], ["Ta2", 3.8], ["P2", 0.3], ["Ta2", 3.2], ["P2", 0.1], ["Ta2", 2.5], ["P2", 0.1], ["Ta2", 2.5], ["P2", 0.1], ["Ta2", 2.4], ["P2", 0.1], ["Ta2", 2.7], ["P2", 0.2], ["Ta2", 3.1], ["P2", 0.3], ["Ta2", 3.7], ["P2", 0.4], ["Ta2", 5.4], ["P2", 0.5], ["Ta2", 6.2], ["P2", 0.8], ["Ta2", 21.2], ["P2", 1.9]], "surface_states": {"about": "States with over three quarters of their weight within 5 Å of the outermost atoms. We haven't tested which of them are topological.", "percent_of_the_conductance": 55, "percent_of_the_atoms_that_lie_there": 43}}, "structure_in_r²SCAN": {"repeat_A": [[4.702, 0.0, 0.0], [0.0, 6.1641, 0.0]], "currents'_directions": {"[1-10]": [1.0, 0.0, 0.0], "[11-1]": [0.0, -1.0, 0.0]}, "atoms_A": [["P", 3.43, 1.533, 7.41], ["P", 0.096, 4.615, 7.41], ["Ta", 1.128, 2.413, 7.96], ["Ta", 2.398, 5.495, 7.96], ["P", 1.192, 0.633, 9.668], ["P", 2.334, 3.715, 9.668], ["Ta", 3.53, 1.52, 9.996], ["Ta", -0.004, 4.602, 9.996], ["P", 3.525, 5.904, 11.835], ["P", 0.002, 2.822, 11.835], ["Ta", 1.178, 0.622, 12.208], ["Ta", 2.349, 3.704, 12.208], ["P", 1.174, 5.014, 14.012], ["P", 2.353, 1.932, 14.012], ["Ta", 3.526, 5.888, 14.372], ["Ta", 0.001, 2.806, 14.372], ["P", 3.526, 4.114, 16.185], ["P", 0.0, 1.032, 16.185], ["Ta", 1.175, 4.99, 16.547], ["Ta", 2.351, 1.908, 16.547], ["P", 1.175, 3.214, 18.358], ["P", 2.352, 0.132, 18.358], ["Ta", 3.526, 4.091, 18.72], ["Ta", 0.0, 1.009, 18.72], ["P", 3.525, 2.315, 20.531], ["P", 0.001, 5.397, 20.531], ["Ta", 1.175, 3.191, 20.893], ["Ta", 2.351, 0.109, 20.893], ["P", 1.174, 1.415, 22.705], ["P", 2.352, 4.497, 22.705], ["Ta", 3.526, 2.292, 23.066], ["Ta", 0.0, 5.374, 23.066], ["P", 3.526, 0.516, 24.877], ["P", 0.001, 3.598, 24.877], ["Ta", 1.176, 1.393, 25.239], ["Ta", 2.351, 4.475, 25.239], ["P", 1.175, 5.782, 27.053], ["P", 2.352, 2.7, 27.053], ["Ta", 3.528, 0.495, 27.41], ["Ta", -0.001, 3.577, 27.41], ["P", 3.525, 4.883, 29.22], ["P", 0.002, 1.801, 29.22], ["Ta", 1.177, 5.761, 29.59], ["Ta", 2.35, 2.679, 29.59], ["P", 1.179, 3.984, 31.417], ["P", 2.347, 0.902, 31.417], ["Ta", 3.531, 4.865, 31.743], ["Ta", -0.005, 1.783, 31.743], ["P", 3.508, 3.086, 33.527], ["P", 0.019, 0.004, 33.527], ["Ta", 1.171, 3.965, 33.989], ["Ta", 2.356, 0.883, 33.989], ["P", 1.203, 2.196, 35.961], ["P", 2.323, 5.279, 35.961], ["Ta", 3.576, 3.088, 35.909], ["Ta", -0.05, 0.006, 35.909]], "their_moments_muB": [0.0, 0.0, 0.0, 0.0, 0.0, 0.0, 0.0, 0.0, 0.0, 0.0, 0.0, 0.0, 0.0, 0.0, 0.0, 0.0, 0.0, 0.0, 0.0, 0.0, 0.0, 0.0, 0.0, 0.0, 0.0, 0.0, 0.0, 0.0, 0.0, 0.0, 0.0, 0.0, 0.0, 0.0, 0.0, 0.0, 0.0, 0.0, 0.0, 0.0, 0.0, 0.0, 0.0, 0.0, 0.0, 0.0, 0.0, 0.0, -0.01, -0.01, 0.02, 0.02, -0.01, -0.01, 0.44, 0.44]}, "notes_on_the_results": {"doubts": ["It has moments in r²SCAN, unlike the bulk in these runs. r²SCAN tends to overestimate a metal's moments, so they may be too large or spurious.", "The methods differ by over half on the largest moment, which is part of their spread."]}, "run_times": ["r²SCAN relaxation of a bulk crystal, in VASP, 2 runs (4 atoms): 54 to 181 s each on 16 vCPUs (AMD EPYC, Intel Xeon).", "r²SCAN bands of a bulk crystal, in VASP (4 atoms): 4,726 s on 32 vCPUs (Intel Xeon).", "PBEsol relaxation of a bulk crystal, in VASP, 2 runs (4 atoms): 17 to 97 s each on 16 vCPUs (AMD EPYC).", "PBEsol bands of a bulk crystal, in VASP (4 atoms): 1,688 s on 32 vCPUs (Intel Xeon).", "RPBE relaxation of a bulk crystal, in VASP, 2 runs (4 atoms): 16 to 93 s each on 16 vCPUs (AMD EPYC, Intel Xeon).", "RPBE bands of a bulk crystal, in VASP (4 atoms): 1,651 s on 32 vCPUs (Intel Xeon).", "PBEsol bands with spin–orbit coupling of a bulk crystal, in VASP (4 atoms): 15,539 s on 32 vCPUs (Intel Xeon).", "PBEsol relaxation of a film, in VASP, 2 runs (56 atoms): 6,585 to 10,380 s each on 32 vCPUs (AMD EPYC, Intel Xeon).", "r²SCAN relaxation of a film, in VASP, 2 runs (56 atoms): 19,340 to 24,665 s each on 32 vCPUs (AMD EPYC).", "r²SCAN single point of a film, in VASP, 3 runs (56 atoms): 7,582 to 32,425 s each on 32 vCPUs (AMD EPYC, Intel Xeon).", "r²SCAN bands of a film, in VASP (56 atoms): 51,694 s on 32 vCPUs (AMD EPYC).", "r²SCAN single point of a bulk crystal, in VASP (4 atoms): 467 s on 16 vCPUs (Intel Xeon).", "PBEsol bands of a film, in VASP (56 atoms): 17,558 s on 32 vCPUs (AMD EPYC).", "PBEsol single point of a film, in VASP (56 atoms): 6,058 s on 32 vCPUs (Intel Xeon).", "PBEsol single point of a bulk crystal, in VASP (4 atoms): 241 s on 16 vCPUs (AMD EPYC).", "RPBE bands of a film, in VASP (56 atoms): 22,340 s on 32 vCPUs (AMD EPYC).", "RPBE single point of a film, in VASP (56 atoms): 7,054 s on 32 vCPUs (Intel Xeon).", "RPBE single point of a bulk crystal, in VASP (4 atoms): 464 s on 16 vCPUs (AMD EPYC).", "PBEsol bands with spin–orbit coupling of a film, in VASP (56 atoms): 34,117 s on 32 vCPUs (AMD EPYC)."]}